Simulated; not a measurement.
{"formula": "InAlP2S8", "space_group": "P222", "property": "band gap", "method": {"name": "HSE06, without phonons or spin–orbit coupling, but for the values that name the coupling", "program": "dft", "known_error": "In our tests on 150 semiconductors to which it gave 1 to 4 eV, HSE06 missed the measured gap by 0.3 eV on average, and was up to about 1 eV too narrow in ionic ones."}, "notes": ["Coordinates of k are in the reciprocal axes of the conventional cell."], "values": {"band_gap_eV": 3.61, "gap_type": "direct", "valence_top_at": "zone-boundary point k = (0, 0.5, 0)", "conduction_bottom_at": "zone-boundary point k = (0, 0.5, 0)", "least_direct_gap_eV": 3.61, "band_gap_with_spin_orbit_eV": 3.61}, "structure": {"cell": {"a": 5.658, "b": 6.095, "c": 9.413}, "sites": [["In", "1a", 0, 0, 0], ["Al", "1g", 0, 0.5, 0.5], ["P", "1c", 0, 0.5, 0], ["P", "1h", 0.5, 0.5, 0.5], ["S", "4u", 0.2125, 0.2977, 0.122], ["S", "4u", 0.276, 0.3012, 0.6146]], "relaxed_in": "r²SCAN+rVV10", "starting_structure": "a calculated one, made by putting other elements into a structure from the Materials Project or the Crystallography Open Database and relaxing it with the learned potential PET-OMat"}, "ground_state": {"method": "r²SCAN+rVV10", "program": "dft", "energy_above_hull_meV_per_atom": 67, "band_gap_eV": 2.82, "magnetic_order": "none"}, "notes_on_the_results": {"notes": ["The conduction bands are as low at the zone-boundary point k = (0.5, 0.5, 0), to within 0.01 eV.", "Spin–orbit coupling doesn't change the gap in r²SCAN on this structure, and so is taken not to change HSE06's."]}, "run_times": {"this_property": ["HSE06 single point with band energies (12 atoms, 32 k-points, bands at 1 k-point): 17 s on 16 vCPUs (AMD EPYC).", "r²SCAN single point, 2 runs (12 atoms): 11 s (36 k-points) and 20 s (120 k-points) on 4 vCPUs (AMD EPYC).", "r²SCAN single point with band energies (12 atoms, 36 k-points, bands at 73 k-points): 10 s on 16 vCPUs (AMD EPYC).", "r²SCAN single point with band energies, 2 runs (12 atoms, 36 k-points): 12 s (bands at 7 k-points) and 18 s (bands at 23 k-points) on 4 vCPUs (AMD EPYC).", "r²SCAN+SOC single point with band energies (12 atoms, 36 k-points, with a search for the band edges over many further k-points): 43 s on 16 vCPUs (AMD EPYC).", "Together these used 23 vCPU-minutes.", "Of these, the runs added for a study of the band edges with spin–orbit coupling (methods run: r²SCAN, r²SCAN+SOC) used 18 vCPU-minutes.", "A calculation may also rest on runs that weren't added for it."]}}